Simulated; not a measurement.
{"formula": "AsS2", "space_group": "C2", "property": "large polarons", "method": {"name": "r²SCAN+rVV10, by Fröhlich's model and Feynman's solution of it, from the band masses, the Born charges and the vibrations at Γ, with the response to a field in r²SCAN", "program": "dft", "known_error": "In our tests on six simple semiconductors and halides, the electrons' coupling lay within 20% of the value that follows from measurements in five (listed by Devreese, arXiv:cond-mat/0004497) and was half of it in CuCl (whose measured phonon we took from memory), and holes, edges of d or f bands and compounds of Pb, Bi or Po weren't tested."}, "notes": ["Spin–orbit coupling is left out. Where an edge is made of the levels of As, other than s levels, it can change that carrier's mass severalfold, and the other values change with the mass.", "Masses are in electron masses, at the polar phonons' energy from each band edge, and α is the Fröhlich coupling. The model leaves out short-range forces, which can trap a carrier whatever its α.", "Here k is in the reciprocal vectors of the cell that is given.", "The remaining notes are on the crystal's structure and ground state.", "The gap in r²SCAN+rVV10 is typically 20 to 30% too narrow, by our tests."], "values": {"electron_frohlich_coupling": 0.857, "electron_polaron_binding_meV": 26, "electron_polaron_mass_m_e": 1.3, "hole_frohlich_coupling": 0.605, "hole_polaron_binding_meV": 18, "hole_polaron_mass_m_e": 0.72, "mean_longitudinal_polar_phonon_meV": 30}, "structure": {"cell": {"a": 14.36, "b": 4.114, "c": 11.344, "beta": 122.79}, "sites": [["As", "4c", 0.1321, 0, 0.4415], ["As", "4c", 0.1837, 0.9013, 0.0598], ["S", "4c", 0.031, 0.2404, 0.9368], ["S", "4c", 0.0848, 0.3411, 0.5635], ["S", "4c", 0.1711, 0.7656, 0.8589], ["S", "4c", 0.207, 0.3655, 0.3583]], "relaxed_in": "r²SCAN+rVV10", "starting_structure": "a calculated one from the Open Quantum Materials Database"}, "ground_state": {"method": "r²SCAN+rVV10", "program": "dft", "energy_above_hull_meV_per_atom": 16, "magnetic_order": "none"}, "notes_on_the_results": {"notes": ["ε∞ is 7.21 and ε₀ is 9.74, and 1/ε∞ − 1/ε₀, as a mean over directions, is 0.0340. The longitudinal polar modes that screen most lie between 21 and 43 meV.", "Electrons, at the zone-boundary point k = (1, 0, −0.5): the conductivity mass is 1.1, and α uses ⟨√m⟩² = 1.4. Summed over the polar modes, α is 0.86, and with a mean phonon of 30 meV the length √(ħ/2mω) is 9.5 Å. The polaron is bound by 26.2 meV, and its mass is 1.3. With the band's anisotropy, the coupling adds to the polaron's mass, to first order, as α = 0.96 would in a round band. By direction and band, the masses run from about 0.74 to 3.1 or more, so one mass stands for them only roughly.", "Holes, at a point near k = (1, 0.25, 0): the conductivity mass is 0.63, and α uses ⟨√m⟩² = 0.74. Summed over the polar modes, α is 0.60, and with a mean phonon of 30 meV the length √(ħ/2mω) is 13.2 Å. The polaron is bound by 18.0 meV, and its mass is 0.72. With the band's anisotropy, the coupling adds to the polaron's mass, to first order, as α = 0.77 would in a round band. By direction and band, the masses run from about 0.41 to 3.7 or more, so one mass stands for them only roughly.", "Each band within 0.12 eV of an edge is calculated out to 0.4 Å⁻¹ from it, and interpolated smoothly between the calculated directions. The conductivity mass is from the carriers' mean squared speed in those bands, by Boltzmann's weights. Their kT is set to two fifths of the phonons' energy, so that a parabolic band's current would be carried at that energy.", "For the coupling and the range of masses, a band is taken as a parabola in each direction, which understates α and the polaron's mass where it flattens further out. Where it doesn't reach the phonons' energy, the parabola is fitted where it comes nearest to that, and is rough. In the coupling, a split-off band counts by its Boltzmann factor at 300 K, or is left out if it's over 0.04 eV away and flat in some direction. A polaron's mass is the conductivity mass times the factor that Feynman's whole solution gives for the ellipsoid that best fits its band."]}, "run_times": {"this_property": ["r²SCAN+rVV10 finite-difference Γ-point phonons with their ground state (12 atoms, 81 k-points): 2.6 min on 16 vCPUs (AMD EPYC).", "r²SCAN DFPT permittivity and Born charges with their ground state (12 atoms, 81 k-points, further k-points of its own for the field's response): 47 s on 16 vCPUs (AMD EPYC).", "r²SCAN+rVV10 single point with band energies, 2 runs (12 atoms, 36 k-points): 15 s (bands at 105 k-points) and 16 s (bands at 197 k-points) on 16 vCPUs (AMD EPYC).", "r²SCAN+rVV10 single point with band energies, 2 runs (12 atoms, 36 k-points, bands at 11 k-points): 12 s each on 4 vCPUs (AMD EPYC).", "Together these used 63 vCPU-minutes."]}}